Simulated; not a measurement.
{"series": "Capture at the (0/-1) level of Sr on a cation's site, in several hosts", "what_changes": "the host", "about": "These values are gathered from the members' own records, and the series may have further members that aren't given here. A pair of members is compared in the methods that have both. The methods disagree on it if two put it in opposite orders, each by more than any stated margin, and it's otherwise too close to tell if one is within that margin. Signs are counted likewise. A percentage is null where the mean size is within the margin. Agreement between methods doesn't show that they're right.", "quantities": [{"quantity": "the level above the valence band, in eV", "methods_and_checks": ["DFT, in supercells of 120 to 224 sites, with the screened hybrid HSE06, r²SCAN with 1/ε∞ of exact exchange (DD-r²SCAN), the middle-range hybrid HISS and plain r²SCAN. Each has its own band edges and its own curves, along the line between the two charges' minima. A small v is a vacancy. HSE06's levels passed their lab check, missing 55 measured ones, mostly in Si, Ge and GaN, by 0.13 eV on average (10% of the gap), while HISS's and r²SCAN's failed it. HSE06's differences within a host missed by 0.14 eV, nearly their own mean size, its only three in oxides were about 0.4 eV too shallow, and no gate oxide or silicon nitride was checked."], "members": [{"member": "Sr_Ga in wurtzite GaN", "note": "Its own record has further notes.", "HSE06": 0.76, "DD-r²SCAN": 1.05, "HISS": 1.13, "r²SCAN": 0.36}, {"member": "Sr_Ga in β-Ga₂O₃", "note": "It lies on site 2 of Ga's 2 kinds (6 O at a mean 2.00 Å in the crystal). Its own record has further notes. The search for starts, in HSE06 or r²SCAN, met a state well under its own lowest Sr_Ga(0), at this charge or another, in which the host had rearranged further or another defect had formed. That state wasn't taken as a start.", "HSE06": 0.92, "DD-r²SCAN": 1.63, "HISS": 1.45}, {"member": "Sr_La in hexagonal La₂O₃", "note": "Its own record has further notes. The search for starts, in HSE06 or r²SCAN, met a state well under its own lowest Sr_La(0), at this charge or another, in which the host had rearranged further or another defect had formed. That state wasn't taken as a start.", "HSE06": 0.48, "HISS": 1.03}, {"member": "Sr_La in rhombohedral LaAlO₃", "HSE06": 0.22, "DD-r²SCAN": 0.64, "HISS": 0.59}, {"member": "Sr_Al in wurtzite AlN", "note": "Its own record has further notes.", "HSE06": 1.29, "DD-r²SCAN": 1.84, "HISS": 1.75, "r²SCAN": 0.86}, {"member": "Sr_Hf in Hf₀.₅Zr₀.₅O₂ in hafnia's polar orthorhombic form, with Hf and Zr in alternate (001) planes", "note": "-1 is never the stable charge. Its own record has further notes.", "DD-r²SCAN": 1.54, "HISS": 1.94, "r²SCAN": 0.34}, {"member": "Sr_Hf in polar orthorhombic HfO₂", "note": "-1 is never the stable charge. Its own record has further notes.", "HSE06": 1.3, "DD-r²SCAN": 1.52, "HISS": 1.86}]}, {"quantity": "the mean of the two charges' relaxation energies, in eV", "methods_and_checks": ["DFT, in supercells of 120 to 224 sites, with the screened hybrid HSE06, r²SCAN with 1/ε∞ of exact exchange (DD-r²SCAN), the middle-range hybrid HISS and plain r²SCAN. Each has its own band edges and its own curves, along the line between the two charges' minima. A small v is a vacancy. These missed their lab check: 20 in HSE06, mostly in GaN, were too large by 0.17 eV on average (53% of their mean), as an offset and not a factor, though changes within a host were good to 28%."], "members": [{"member": "Sr_Ga in wurtzite GaN", "note": "Its own record has further notes.", "HSE06": 0.6, "DD-r²SCAN": 0.65, "HISS": 0.74, "r²SCAN": 0.36}, {"member": "Sr_Ga in β-Ga₂O₃", "note": "It lies on site 2 of Ga's 2 kinds (6 O at a mean 2.00 Å in the crystal). Its own record has further notes. r²SCAN's rests on an extended curve.", "HSE06": 1.15, "DD-r²SCAN": 1.29, "HISS": 1.36}, {"member": "Sr_La in hexagonal La₂O₃", "note": "Its own record has further notes. HSE06's and DD-r²SCAN's rest on an extended curve.", "DD-r²SCAN": 1.07, "HISS": 1.13}, {"member": "Sr_La in rhombohedral LaAlO₃", "note": "HSE06's, DD-r²SCAN's and HISS's rest on an extended curve.", "HISS": 1.14}, {"member": "Sr_Al in wurtzite AlN", "note": "Its own record has further notes.", "HSE06": 0.78, "HISS": 0.94, "r²SCAN": 0.59}, {"member": "Sr_Hf in Hf₀.₅Zr₀.₅O₂ in hafnia's polar orthorhombic form, with Hf and Zr in alternate (001) planes", "note": "-1 is never the stable charge. Its own record has further notes. HSE06's, DD-r²SCAN's, HISS's and r²SCAN's rest on an extended curve. In r²SCAN the relaxation energy of Sr_Hf(0) is from a calculated point that the curves leave out, where the carrier has partly spread.", "HSE06": 3.29, "DD-r²SCAN": 3.34, "HISS": 3.92}, {"member": "Sr_Hf in polar orthorhombic HfO₂", "note": "-1 is never the stable charge. Its own record has further notes. HSE06's, DD-r²SCAN's, HISS's and r²SCAN's rest on an extended curve. In r²SCAN the relaxation energy of Sr_Hf(0) is from a calculated point that the curves leave out, where the carrier has partly spread.", "HSE06": 3.26, "DD-r²SCAN": 3.34, "HISS": 3.9}]}, {"quantity": "the classical barrier to capturing an electron, in eV, where the level is in the gap and the curves give one under 2.5", "methods_and_checks": ["DFT, in supercells of 120 to 224 sites, with the screened hybrid HSE06, r²SCAN with 1/ε∞ of exact exchange (DD-r²SCAN), the middle-range hybrid HISS and plain r²SCAN. Each has its own band edges and its own curves, along the line between the two charges' minima. A small v is a vacancy. These missed their lab check: half of 16 in HSE06 were 0.12 to 2.3 eV where the measured activation energy is under 0.09, so a high one doesn't show that the real capture is slow."], "members": [{"member": "Sr_Ga in wurtzite GaN", "note": "Its own record has further notes."}, {"member": "Sr_Ga in β-Ga₂O₃", "note": "It lies on site 2 of Ga's 2 kinds (6 O at a mean 2.00 Å in the crystal). Its own record has further notes."}, {"member": "Sr_La in hexagonal La₂O₃", "note": "Its own record has further notes. HSE06's is over 2.5."}, {"member": "Sr_La in rhombohedral LaAlO₃", "note": "HSE06's is over 2.5."}, {"member": "Sr_Al in wurtzite AlN", "note": "Its own record has further notes. HSE06's is over 2.5."}, {"member": "Sr_Hf in Hf₀.₅Zr₀.₅O₂ in hafnia's polar orthorhombic form, with Hf and Zr in alternate (001) planes", "note": "-1 is never the stable charge. Its own record has further notes. HSE06's and HISS's rest on an extended curve.", "HSE06": 0.0, "HISS": 0.01}, {"member": "Sr_Hf in polar orthorhombic HfO₂", "note": "-1 is never the stable charge. Its own record has further notes. HSE06's is 0.0 to 0.2, by where the extension begins. HISS's rests on an extended curve.", "HISS": 0.0}]}, {"quantity": "the classical barrier to capturing a hole, in eV, where the level is in the gap and the curves give one under 2.5", "methods_and_checks": ["DFT, in supercells of 120 to 224 sites, with the screened hybrid HSE06, r²SCAN with 1/ε∞ of exact exchange (DD-r²SCAN), the middle-range hybrid HISS and plain r²SCAN. Each has its own band edges and its own curves, along the line between the two charges' minima. A small v is a vacancy. These missed their lab check: half of 16 in HSE06 were 0.12 to 2.3 eV where the measured activation energy is under 0.09, so a high one doesn't show that the real capture is slow."], "members": [{"member": "Sr_Ga in wurtzite GaN", "note": "Its own record has further notes. HSE06's, DD-r²SCAN's, HISS's and r²SCAN's rest on an extended curve.", "HSE06": 0.02, "HISS": 0.07, "r²SCAN": 0.01}, {"member": "Sr_Ga in β-Ga₂O₃", "note": "It lies on site 2 of Ga's 2 kinds (6 O at a mean 2.00 Å in the crystal). Its own record has further notes. HSE06's, DD-r²SCAN's, HISS's and r²SCAN's rest on an extended curve.", "HSE06": 0.0, "DD-r²SCAN": 0.06, "HISS": 0.01, "r²SCAN": 0.04}, {"member": "Sr_La in hexagonal La₂O₃", "note": "Its own record has further notes. HSE06's and DD-r²SCAN's rest on an extended curve.", "HSE06": 0.07, "DD-r²SCAN": 0.0, "HISS": 0.0}, {"member": "Sr_La in rhombohedral LaAlO₃", "note": "HSE06's, DD-r²SCAN's and HISS's rest on an extended curve.", "DD-r²SCAN": 0.02, "HISS": 0.05}, {"member": "Sr_Al in wurtzite AlN", "note": "Its own record has further notes. HSE06's, DD-r²SCAN's, HISS's and r²SCAN's rest on an extended curve."}, {"member": "Sr_Hf in Hf₀.₅Zr₀.₅O₂ in hafnia's polar orthorhombic form, with Hf and Zr in alternate (001) planes", "note": "-1 is never the stable charge. Its own record has further notes."}, {"member": "Sr_Hf in polar orthorhombic HfO₂", "note": "-1 is never the stable charge. Its own record has further notes."}]}]}